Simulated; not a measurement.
{"formula": "HfNbMn4", "space_group": "P-3m1", "property": "altermagnetism and spin splitting", "method": {"name": "r²SCAN", "program": "dft", "known_error": "Its classing of a given order agreed with a second analysis for all 137 antiferromagnets in our tests, so it is as sure as the calculated order and structure."}, "notes": ["The values leave out spin–orbit coupling.", "The remaining notes are on the crystal's structure and ground state.", "A non-collinear magnetic order, of which none was calculated, may be lower.", "r²SCAN can give a metal moments that are too large, or that the real one lacks, and can choose the wrong order.", "r²SCAN's large moments on Mn made several metals' volumes over 5% too large in our tests."], "caution": "The crystal's structure or ground state is in some doubt; see the notes after the results.", "structure": {"cell": {"a": 5.089, "c": 8.16}, "sites": [["Hf", "2d", "1/3", "2/3", 0.0718], ["Nb", "2d", "1/3", "2/3", 0.4353], ["Mn", "1a", 0, 0, 0], ["Mn", "1b", 0, 0, 0.5], ["Mn", "6i", 0.1714, 0.8286, 0.7468]], "relaxed_in": "r²SCAN", "starting_structure": "a calculated one, made by putting other elements into a structure from the Materials Project or the Crystallography Open Database and relaxing it with the learned potential PET-OMat"}, "values": {"is_altermagnet": false, "largest_spin_moment_within_a_sphere_μB": 3.07}, "ground_state": {"method": "r²SCAN", "program": "dft", "energy_above_hull_meV_per_atom": 4, "magnetic_order": "antiferromagnetic"}, "notes_on_the_results": {"notes": ["In the calculated order, spins are opposed in 2/3 of the Mn3–Mn3 pairs at 2.47 Å and in all of the Mn2–Mn3 pairs at 2.52 Å. An element's sites are numbered as they come in the structure. The real crystal's pattern can be another.", "It isn't an altermagnet, since a translation takes one spin's atoms to the other's, which makes the two spins' bands the same at every k-point. None of the orders that were searched is one.", "The remaining notes are on the crystal's structure and ground state.", "In its magnetic order, a distortion strains the crystal by up to 1.4% and shifts atoms by up to 0.09 Å, which is averaged out in the structure that is given."]}}